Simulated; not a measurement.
{"formula": "CdFe3(CO3)4", "space_group": "P1", "property": "electric field gradients and quadrupole couplings", "method": {"name": "r²SCAN+U (U = 2.5 eV on Fe)", "program": "dft", "known_error": "In our tests on 74 crystals, none a known magnet or with a U, 83 quadrupole couplings lay typically 10% from the measured ones, but small ones can be far off, and in four salts with nearly degenerate d orbitals Fe's Mössbauer splittings were mostly 1.6 to 3 times too large."}, "notes": ["The gradients are for atoms at rest. Vzz is the tensor's principal value of largest size. A coupling is the size of eQVzz/h, for the isotope's tabulated quadrupole moment Q (Stone, IAEA, INDC(NDS)-0833, 2021). A site's number counts its element's sites in the structure's order.", "The gradients are those of the magnetic state, whose order, uneven filling of the orbitals or slight distortion can give a site a gradient or an asymmetry that the structure's symmetry forbids. Where it makes a site's atoms differ, the largest is given. An NQR line leaves out the hyperfine field of that order, which would split it.", "The remaining notes are on the crystal's structure and ground state.", "In our tests on oxides, the gap in r²SCAN with a U missed measured ones by 0.5 eV on average, and was about as often too wide as too narrow.", "r²SCAN+U can choose the wrong magnetic order, or give one to a crystal that really has none.", "With a U, an order of the d orbitals can distort a crystal far more than it really does."], "caution": "Some of these results are doubtful; see the notes after them.", "values": {"sites": {"Cd": {"Vzz_1e21_V_per_m2": -3.65, "asymmetry": 0.08}, "Fe1": {"Vzz_1e21_V_per_m2": 19.8, "asymmetry": 0.06}, "Fe2": {"Vzz_1e21_V_per_m2": 18.6, "asymmetry": 0.14}, "Fe3": {"Vzz_1e21_V_per_m2": 18.7, "asymmetry": 0.04}, "C1": {"Vzz_1e21_V_per_m2": 2.95, "asymmetry": 0.08}, "C2": {"Vzz_1e21_V_per_m2": 2.98, "asymmetry": 0.04}, "C3": {"Vzz_1e21_V_per_m2": 2.94, "asymmetry": 0.05}, "C4": {"Vzz_1e21_V_per_m2": 2.96, "asymmetry": 0.05}, "O1": {"Vzz_1e21_V_per_m2": 12.1, "asymmetry": 0.94, "Vzz_axis": "towards a neighbouring C", "isotope": "17O", "quadrupole_coupling_size_MHz": 7.48, "highest_NQR_line_MHz": 2.0}, "O2": {"Vzz_1e21_V_per_m2": 12.0, "asymmetry": 0.98, "isotope": "17O", "quadrupole_coupling_size_MHz": 7.44, "highest_NQR_line_MHz": 1.98}, "O3": {"Vzz_1e21_V_per_m2": 12.3, "asymmetry": 0.84, "Vzz_axis": "towards a neighbouring C", "isotope": "17O", "quadrupole_coupling_size_MHz": 7.59, "highest_NQR_line_MHz": 2.06}, "O4": {"Vzz_1e21_V_per_m2": 12.3, "asymmetry": 1.0, "isotope": "17O", "quadrupole_coupling_size_MHz": 7.61, "highest_NQR_line_MHz": 2.02}, "O5": {"Vzz_1e21_V_per_m2": 12.2, "asymmetry": 0.93, "Vzz_axis": "towards a neighbouring C", "isotope": "17O", "quadrupole_coupling_size_MHz": 7.53, "highest_NQR_line_MHz": 2.01}, "O6": {"Vzz_1e21_V_per_m2": 12.0, "asymmetry": 0.96, "Vzz_axis": "towards a neighbouring C", "isotope": "17O", "quadrupole_coupling_size_MHz": 7.44, "highest_NQR_line_MHz": 1.98}, "O7": {"Vzz_1e21_V_per_m2": -12.5, "asymmetry": 0.96, "Vzz_axis": "at 90° to its shortest bond (to C)", "isotope": "17O", "quadrupole_coupling_size_MHz": 7.74, "highest_NQR_line_MHz": 2.06}, "O8": {"Vzz_1e21_V_per_m2": 12.2, "asymmetry": 0.94, "Vzz_axis": "towards a neighbouring C", "isotope": "17O", "quadrupole_coupling_size_MHz": 7.53, "highest_NQR_line_MHz": 2.01}, "O9": {"Vzz_1e21_V_per_m2": -12.5, "asymmetry": 0.96, "Vzz_axis": "at 89° to its shortest bond (to C)", "isotope": "17O", "quadrupole_coupling_size_MHz": 7.75, "highest_NQR_line_MHz": 2.06}, "O10": {"Vzz_1e21_V_per_m2": 12.2, "asymmetry": 0.87, "Vzz_axis": "towards a neighbouring C", "isotope": "17O", "quadrupole_coupling_size_MHz": 7.55, "highest_NQR_line_MHz": 2.04}, "O11": {"Vzz_1e21_V_per_m2": 12.1, "asymmetry": 0.97, "isotope": "17O", "quadrupole_coupling_size_MHz": 7.46, "highest_NQR_line_MHz": 1.98}, "O12": {"Vzz_1e21_V_per_m2": 12.1, "asymmetry": 0.91, "Vzz_axis": "towards a neighbouring C", "isotope": "17O", "quadrupole_coupling_size_MHz": 7.48, "highest_NQR_line_MHz": 2.01}}}, "structure": {"cell": {"a": 6.066, "b": 6.16, "c": 6.176, "alpha": 103.11, "beta": 102.95, "gamma": 102.38}, "sites": [["Cd", "1a", 0, 0, 0], ["Fe", "1a", 0.4635, 0.0012, 0.5375], ["Fe", "1a", 0.5348, 0.4597, 0.9958], ["Fe", "1a", 0.999, 0.5327, 0.4662], ["C", "1a", 0.0364, 0.4976, 0.9621], ["C", "1a", 0.4997, 0.499, 0.5004], ["C", "1a", 0.5006, 0.9611, 0.0371], ["C", "1a", 0.9628, 0.0372, 0.5006], ["O", "1a", 0.0277, 0.6249, 0.8241], ["O", "1a", 0.098, 0.904, 0.5018], ["O", "1a", 0.1817, 0.3724, 0.9741], ["O", "1a", 0.3596, 0.6287, 0.4968], ["O", "1a", 0.3727, 0.9723, 0.1774], ["O", "1a", 0.4994, 0.0938, 0.9045], ["O", "1a", 0.4993, 0.3643, 0.6311], ["O", "1a", 0.6293, 0.8203, 0.0264], ["O", "1a", 0.6396, 0.505, 0.3726], ["O", "1a", 0.821, 0.0292, 0.6279], ["O", "1a", 0.8988, 0.493, 0.0916], ["O", "1a", 0.9707, 0.1756, 0.3735]], "relaxed_in": "r²SCAN+U (U = 2.5 eV on Fe)", "starting_structure": "a calculated one from the Alexandria database"}, "ground_state": {"method": "r²SCAN+U", "program": "dft", "energy_above_hull_meV_per_atom": 26, "magnetic_order": "ferrimagnetic"}, "notes_on_the_results": {"notes": ["By Löwdin's projections, O4's p orbital along the axis of Vzz holds 1.45 electrons, and the two across it 1.76 each on average; O7's p orbital along the axis of Vzz holds 1.85 electrons, and the two across it 1.56 each on average; O9's p orbital along the axis of Vzz holds 1.85 electrons, and the two across it 1.56 each on average. These counts move charge from anions to cations, so they compare only between sites with like neighbours, and to about 0.03 electron. In our tests such counts followed large changes of a gradient, but not always those of about 10%.", "Where the asymmetry is near 1, Vzz's sign and axis say little.", "The remaining notes are on the crystal's structure and ground state.", "The crystal's structure is within 0.1 Å of space group C2.", "The crystal's relaxation began in space group R32 with 20 atoms in the primitive cell, and didn't keep that symmetry.", "The electrons with a U may settle in several states, and this is the lowest that a search found in this cell."]}, "run_times": {"this_property": ["r²SCAN+U single point with electric field gradients (20 atoms, 6×6×6 k-mesh, spin-polarised): 1.9 min on 16 vCPUs (Intel Xeon).", "r²SCAN+U single point (20 atoms, 6×6×6 k-mesh, spin-polarised): 82 s on 16 vCPUs (Intel Xeon).", "Together these used 52 vCPU-minutes."]}}